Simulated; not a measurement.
{"material": "amorphous In₄₉Sn₃₇Si₁₄ oxide", "nominal_atomic_percent": {"In": 17.79, "O": 63.7, "Si": 5.08, "Sn": 13.43}, "how_its_cells_were_made": "The learned potential PET-MAD-S 1.6 cooled 6 melts of about 101 atoms (starting temperature 3400 to 4000 K) at 75 to 89 K/ps, with its pressure corrected to DFT's, to 45% of their starting temperature, and then to 300 K in a few ps. VASP, in r²SCAN+rVV10 without spin, then relaxed each glass's atoms and volume at 0 K. Springs kept the hot anions from pairing. So fast a quench leaves more disorder than a real glass has, and the composition may really crystallise or unmix.", "cell": "Number 2 of 6. One cell's values scatter about the glass's.", "atoms_in_the_cell": {"In": 18, "O": 63, "Si": 5, "Sn": 13}, "structure": {"method": "A learned potential's quench, last relaxed in r²SCAN+rVV10 by our DFT code.", "cubic_cell_side_angstrom": 10.879, "positions_angstrom": {"In": [[9.64, 10.83, 3.42], [6.5, 9.31, 6.57], [3.78, 7.41, 7.09], [4.12, 0.73, 4.71], [3.04, 4.02, 6.11], [4.68, 0.82, 0.88], [0.87, 4.78, 8.41], [7.22, 1.56, 4.81], [2.62, 1.84, 8.91], [4.96, 6.93, 0.97], [9.49, 8.29, 9.69], [10.1, 1.79, 9.77], [8.93, 7.27, 5.84], [1.13, 1.68, 1.58], [9.06, 3.52, 7.18], [10.67, 7.87, 2.21], [9.69, 4.95, 0.14], [4.07, 4.86, 9.27]], "O": [[6.7, 7.98, 1.94], [1.53, 2.9, 7.15], [5.86, 10.79, 9.76], [2.5, 8.76, 9.14], [8.03, 1.35, 9.97], [7.17, 6.03, 4.76], [10.43, 5.38, 6.83], [6.06, 2.41, 0.78], [5.17, 7.92, 5.55], [8.55, 6.45, 10.07], [5.36, 2.35, 3.85], [6.86, 10.73, 1.46], [7.83, 7.75, 7.61], [0.46, 1.23, 3.54], [3.26, 2.34, 1.61], [10.81, 5.9, 1.71], [8.95, 9.26, 2.15], [9.9, 3.79, 9.18], [5.52, 7.51, 9.88], [5.92, 0.12, 5.48], [1.55, 5.09, 4.92], [2.77, 5.54, 7.61], [4.43, 7.38, 3.04], [7.84, 9.06, 10.61], [7.62, 3.36, 5.65], [0.53, 5.96, 10.05], [0.12, 8.55, 0.23], [10.08, 6.26, 4.45], [1.92, 7.72, 2.68], [4.76, 9.12, 7.73], [1.09, 1.06, 10.07], [9.9, 1.13, 0.92], [5.3, 5.93, 7.63], [2.74, 2.43, 4.67], [5.54, 4.77, 1.85], [4.07, 8.88, 0.76], [4.58, 2.79, 9.08], [5.02, 3.36, 6.58], [2.28, 7.54, 5.6], [10.47, 10.0, 8.96], [0.44, 3.5, 0.86], [9.84, 1.65, 7.67], [7.87, 10.36, 7.95], [3.4, 0.2, 10.18], [3.39, 5.93, 0.05], [0.85, 0.14, 6.29], [6.11, 4.87, 10.21], [2.25, 3.8, 9.74], [2.72, 10.01, 4.44], [4.43, 10.78, 2.72], [7.71, 8.71, 4.83], [8.05, 3.81, 0.91], [10.4, 8.7, 6.53], [7.63, 4.98, 7.63], [8.31, 1.56, 3.09], [4.27, 5.04, 4.66], [6.59, 1.64, 7.83], [10.85, 9.17, 3.83], [2.69, 4.95, 2.49], [1.68, 10.45, 1.41], [9.0, 0.38, 5.39], [3.87, 1.16, 7.21], [10.41, 3.47, 5.19]], "Si": [[7.09, 0.52, 8.94], [10.83, 5.08, 5.25], [7.58, 9.27, 1.28], [5.07, 2.14, 7.67], [6.43, 4.02, 0.69]], "Sn": [[1.34, 9.9, 10.3], [1.65, 5.11, 0.67], [6.26, 7.63, 3.94], [9.79, 10.6, 7.12], [3.05, 9.39, 2.47], [0.86, 1.95, 5.35], [4.4, 9.32, 9.66], [4.13, 3.58, 2.95], [7.96, 1.58, 1.17], [6.31, 4.84, 6.07], [2.82, 6.41, 3.92], [6.94, 6.42, 8.89], [1.15, 9.2, 5.37]]}}, "density": {"method": "The volume that VASP's r²SCAN+rVV10 gave after the learned potential's quench.", "known_error": "It was 4% from the measured density (root mean square) in 45 oxide glasses and dense films.", "g_per_cm3": 6.14}, "thermal_conductivity": {"method": "Calculated by the harmonic theory of Allen and Feldman, in r²SCAN+rVV10 without spin, by our plane-wave PAW DFT code. That relaxed the cell's atoms again at its volume, to 0.003 eV/Å, and found its force constants by perturbation theory, at 500 eV and Γ. They were interpolated to 4×4×4 wavevectors, with the long-ranged forces of the Born charges. A mode's diffusivity sums its couplings to the others by the heat flux, and we gave that sum's delta function a Gaussian's standard deviation of 1.1 meV, which is four spacings of the lower half of the modes. The modes have Bose–Einstein statistics, and the structure is frozen at every temperature. Anharmonicity, the long free paths of sound waves, any electrons' heat and a film's interfaces are left out.", "known_error": "It usually reads low, and it failed its check on films. For about 55 bulk oxide glasses at room temperature, it gave a median 0.8 of the measured value, and 0.65 to 1.1 for eight in ten. About a quarter of those were measured as diffusivities, which we multiplied by our own heat capacities. For 19 oxide and nitride films the median was 0.8 too, but that range was 0.5 to 1.6, and it predicted the changes between one laboratory's films no better than assuming none. In–Zn and In–Ga–Zn oxides read 0.45 to 0.75, and no oxide of Hf or Zr could be checked. Other temperatures are nearly unchecked, and the cold values can be much lower still, as Si₃N₄'s was at 100 K.", "cautions": ["Some of these results are doubtful; see the notes after them."], "at_300_k_w_per_m_k": 0.714, "along_x_y_and_z_at_300_k_w_per_m_k": [0.742, 0.701, 0.699], "by_temperature_w_per_m_k": {"100 K": 0.399, "150 K": 0.525, "200 K": 0.612, "250 K": 0.672, "300 K": 0.714, "400 K": 0.766, "500 K": 0.794, "600 K": 0.81}, "notes_on_the_results": {"cautions": ["In this cell, some interpolated modes away from Γ are imaginary, and are left out."]}}, "dielectric_response": {"method": "Perturbation theory in r²SCAN+rVV10 by our DFT code, on a shifted 2×2×2 mesh, with the ions' part from the harmonic modes at Γ. One soft mode can dominate that part in a cell.", "known_error": "These weren't themselves checked against measurements. In 356 oxide cells both constants were a median 2% above those of a method in VASP, whose static constant erred by about 25% against measured oxides. That one was 1.6 to 1.8 times too high for five of nine films with much La or Zr, and only 0.4 to 0.6 of the four highest measured constants, those of Nb₂O₅, SrTa₂O₆, LaLuO₃ and a bismuth borate.", "electronic_dielectric_constant": 4.01, "static_dielectric_constant": 14.1, "mean_born_charges_e": {"In": 3.31, "O": -2.03, "Si": 3.28, "Sn": 4.0}}, "run_times": ["r²SCAN+rVV10 relaxation, perturbation theory with a field and Allen–Feldman sums in our DFT code (99 atoms): 738 s on 16 vCPUs (AMD EPYC)."]}